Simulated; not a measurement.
{"formula": "MgAl2S4", "space_group": "R-3m", "property": "lattice thermal conductivity", "of": {"temperature_K": 300}, "method": {"name": "the phonons' Boltzmann equation with three-phonon, four-phonon and isotope scattering, and wave-like tunnelling between branches, on forces from r²SCAN+rVV10", "program": "The DFT code, phono3py 4.13 and FourPhonon 1.3, with our own scripts for the force constants", "known_error": "In our test of r²SCAN+rVV10 near 300 K on 14 crystals of layers or chains, and none of molecules, it was typically a factor of 1.4 from the measured value, and mostly too high."}, "notes": ["The crystal is taken as perfectly ordered, and any mixing of its elements on one kind of site, as in a solid solution, would usually lower the conductivity, and greatly if their masses differ widely.", "The conductivity is a mean over directions, for the perfect lattice as it is at 0 K, whether or not that survives to this temperature.", "The force constants were fitted to the forces in 114 randomly displaced supercells, with Born charges found by perturbation theory with r²SCAN.", "Across weak bonds the value is the least sure: in three layered crystals, other random supercells moved it by 11 to 24%, and the ratio of the best direction to the worst by up to 37%.", "The strongest bonds set the cubic forces' share, which says little of a loosely held atom.", "The carriers' medians are weighted by the heat that each mode carries, and that of the free path needn't be the product of the other two. These medians follow whichever modes still carry the heat, so more scattering can raise them.", "The carriers' speed along a direction is only its part that way, and the figures that name no direction are of the mean.", "Branches are counted from the lowest at each wavevector.", "The phonons' mesh has 1,521 wavevectors, and a listed mode's share of the heat is that of all its equivalent wavevectors together. The modes nearest Γ also stand for the longer waves that the mesh misses, so their shares, and those of the lowest frequencies, depend on the mesh.", "Tunnelling between branches is in the conductivity, and is left out of the shares of the heat and of the medians.", "The grains' walls are taken to scatter every phonon. The values by axis within one grain have the bulk crystal's tunnelling.", "An element's sites are numbered in the order in which the structure lists them.", "Wavevectors q are in the reciprocal axes of the conventional cell.", "The remaining notes are on the crystal's structure and ground state.", "The gap in r²SCAN+rVV10 is typically 20 to 30% too narrow, by our tests."], "values": {"conductivity_W_per_m_K": 18, "conductivity_by_axis_W_per_m_K": {"a": 25, "b": 25, "c": 3.9}, "isotopically_pure_conductivity_W_per_m_K": 18, "conductivity_in_100_nm_grains_W_per_m_K": 11, "conductivity_by_axis_within_one_100_nm_grain_W_per_m_K": {"a": 15, "b": 15, "c": 1.1}, "frequency_below_which_heat_is_carried_in_100_nm_grains_cm-1": {"50%": 116, "90%": 192}, "percent_of_heat_by_the_lowest_three_branches_in_100_nm_grains": 45, "lattice_thermal_diffusivity_mm2_per_s": 11, "isochoric_heat_capacity_MJ_per_m3_K": 1.72, "heat_carriers": {"median_free_path_nm": 59, "median_speed_km_per_s": 3.2, "median_lifetime_ps": 14, "percent_of_heat_capacity_that_carries_half_the_heat": 3.1}, "heat_carriers_along_the_best_direction": {"median_speed_km_per_s": 2.8, "median_lifetime_ps": 14, "percent_of_heat_capacity_that_carries_half_the_heat": 2.3}, "heat_carriers_along_the_worst_direction": {"median_speed_km_per_s": 2.3, "median_lifetime_ps": 280, "percent_of_heat_capacity_that_carries_half_the_heat": 0.03}, "frequency_below_which_heat_is_carried_cm-1": {"50%": 90, "90%": 173}, "percent_of_heat_by_frequency_cm-1": {"0 to 25": 7, "25 to 50": 12, "50 to 75": 19, "75 to 100": 18, "100 to 125": 16, "125 to 150": 12, "150 to 175": 7, "175 to 200": 4, "200 to 225": 2, "over 225": 4}, "percent_of_heat_by_branch": {"1": 17, "2": 19, "3": 21, "4": 10, "5": 9, "6": 9, "7 to 21": 15}, "modes_that_carry_the_most_heat": [{"branch": 3, "at": "q = (1/13, 0, 0)", "equivalent_wavevectors": 6, "frequency_cm-1": 56, "speed_km_per_s": 6.5, "lifetime_ps": 40, "percent_of_heat": 2.4}, {"branch": 3, "at": "q = (0, 0, 1/3)", "equivalent_wavevectors": 2, "frequency_cm-1": 14, "speed_km_per_s": 4.4, "lifetime_ps": 790, "percent_of_heat": 2.1}, {"branch": 3, "at": "q = (1/13, 0, 1/3)", "equivalent_wavevectors": 6, "frequency_cm-1": 56, "speed_km_per_s": 6.4, "lifetime_ps": 38, "percent_of_heat": 1.9}, {"branch": 3, "at": "q = (0, 1/13, 1/3)", "equivalent_wavevectors": 6, "frequency_cm-1": 57, "speed_km_per_s": 6.3, "lifetime_ps": 35, "percent_of_heat": 1.8}, {"branch": 2, "at": "q = (1/13, 0, 0)", "equivalent_wavevectors": 6, "frequency_cm-1": 31, "speed_km_per_s": 3.7, "lifetime_ps": 86, "percent_of_heat": 1.6}, {"branch": 2, "at": "q = (1/13, 0, 1/3)", "equivalent_wavevectors": 6, "frequency_cm-1": 33, "speed_km_per_s": 3.6, "lifetime_ps": 82, "percent_of_heat": 1.4}, {"branch": 1, "at": "q = (1/13, 0, 0)", "equivalent_wavevectors": 6, "frequency_cm-1": 21, "speed_km_per_s": 3.2, "lifetime_ps": 81, "percent_of_heat": 1.3}, {"branch": 2, "at": "q = (0, 1/13, 1/3)", "equivalent_wavevectors": 6, "frequency_cm-1": 31, "speed_km_per_s": 3.6, "lifetime_ps": 78, "percent_of_heat": 1.3}], "heat_capacity_weighted_anharmonic_linewidth_percent_of_frequency": 1.0, "cubic_forces_at_classical_thermal_displacements_percent_of_harmonic": 17, "four_phonon_percent_of_heat_carrying_phonons_scattering": 6, "tunnelling_percent_of_conductivity": 1}, "structure": {"cell": {"a": 3.685, "c": 36.643}, "sites": [["Mg", "3a", 0, 0, 0], ["Al", "6c", 0, 0, 0.2369], ["S", "6c", 0, 0, 0.1224], ["S", "6c", 0, 0, 0.2957]], "relaxed_in": "r²SCAN+rVV10", "starting_structure": "a calculated one from the Materials Project"}, "ground_state": {"method": "r²SCAN+rVV10", "program": "dft", "energy_above_hull_meV_per_atom": 38, "magnetic_order": "none"}, "notes_on_the_results": {"notes": ["The conductivity would be 7% higher without four-phonon scattering, and 8% lower in the relaxation-time approximation.", "Our own correction for the longest sound waves, which phono3py's mesh samples poorly, gives 5% of the conductivity.", "By the fitted force constants, the lowest optical mode at Γ is 59 cm⁻¹, moving the atoms mostly perpendicular to c, with 54% of its kinetic energy on S (53% on S1) and 46% on Al; and the lowest mode of the waves that double the cell, at q = (0, 0, 3/2), is 23 cm⁻¹, moving the atoms mostly perpendicular to c, with 63% of its kinetic energy on S (37% on S2 and 26% on S1), 23% on Al and 14% on Mg. Under 40 cm⁻¹ the fit can be off by tens of cm⁻¹, and can hide a weak instability.", "A separate calculation of its harmonic spectrum, by frozen waves, found no imaginary mode at its own wavevectors.", "The remaining notes are on the crystal's structure and ground state.", "The crystal lies 38 meV per atom above another structure of this formula, a measured one (COD 1536643) in space group Pnma."]}, "run_times": {"this_property": ["Drawing of randomly displaced supercells: 2 s on 4 vCPUs (AMD EPYC).", "r²SCAN+rVV10 single point, 92 runs: from 7 s (35 atoms, 24 k-points) to 16 s (35 atoms, 12 k-points) on 16 vCPUs, summing to 14 min.", "r²SCAN+rVV10 single point, 26 runs (21 atoms): from 11 s (18 k-points) to 15 s (20 k-points) on 4 vCPUs (AMD EPYC), summing to 5.8 min.", "r²SCAN DFPT permittivity and Born charges with their ground state (7 atoms, 121 k-points, further k-points of its own for the field's response): 24 s on 4 vCPUs (AMD EPYC).", "phono3py and FourPhonon, phonon Boltzmann transport with three-phonon scattering and randomly sampled four-phonon processes, after a fit of force constants to given forces (7 atoms, 1,521 three-phonon q-points): 3.6 min on 16 vCPUs (Intel Xeon).", "Together these used 5.0 vCPU-hours."]}}